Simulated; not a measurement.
{"formula": "Mg8Mn3O11", "space_group": "R-3m", "property": "band gap and magnetic moments under pressure", "method": {"name": "r²SCAN+U (U = 1.7 eV on Mn), from cells of slightly less and more volume with the shape and atoms relaxed, at 0 K", "program": "dft", "known_error": "In our tests of r²SCAN on nine mostly stiff crystals without moments, the gap's dE/d ln V was on average 1.0 eV from the measured one and its dE/dP 7 meV per GPa, though a soft crystal's error per GPa can be many times that, and those tests say nothing of a magnet's slopes."}, "notes": ["The remaining notes are on the crystal's structure and ground state.", "A non-collinear magnetic order, of which none was calculated, may be lower.", "In our tests on oxides of divalent Mn or Ni, the gap in r²SCAN with a U was mostly too narrow, by up to 1.8 eV.", "r²SCAN+U can choose the wrong magnetic order, or give one to a crystal that really has none."], "values": {"gap_slope_with_pressure_meV_per_GPa": 28.1, "gap_slope_with_log_volume_eV": -4.62, "least_direct_gap_slope_with_log_volume_eV": -4.66, "log_moment_slope_with_log_volume": 0.09, "hydrostatic_bulk_modulus_GPa": 164}, "structure": {"cell": {"a": 3.013, "c": 81.915}, "sites": [["Mg", "6c", 0, 0, 0.1814], ["Mg", "6c", 0, 0, 0.2728], ["Mg", "6c", 0, 0, 0.3643], ["Mg", "6c", 0, 0, 0.4557], ["Mn", "3a", 0, 0, 0], ["Mn", "6c", 0, 0, 0.0914], ["O", "3b", 0, 0, 0.5], ["O", "6c", 0, 0, 0.0457], ["O", "6c", 0, 0, 0.1372], ["O", "6c", 0, 0, 0.2254], ["O", "6c", 0, 0, 0.3168], ["O", "6c", 0, 0, 0.4083]], "relaxed_in": "r²SCAN+U (U = 1.7 eV on Mn)", "starting_structure": "a calculated one from the Materials Project"}, "ground_state": {"method": "r²SCAN+U", "program": "dft", "energy_above_hull_meV_per_atom": 14, "band_gap_eV": 3.27, "magnetic_order": "antiferromagnetic"}, "notes_on_the_results": {"notes": ["With 2% less and more volume (steps of 0.02 in ln V), and the shape and atoms relaxed, in the same magnetic order, the pressure changes by +3.42 and −3.15 GPa, which is a bulk modulus of 164 GPa. Each 1% of volume changes a by 0.34% and c by 0.31%.", "The r²SCAN+U gap changes by +91 meV when squeezed and by −93 meV when stretched, so dE/d ln V is −4.62 eV and dE/dP is 28.1 meV per GPa.", "The least direct gap changes by +93 meV when squeezed and by −93 meV when stretched, so its dE/d ln V is −4.66 eV and its dE/dP is 28.4 meV per GPa.", "The integral of the spin density's size, which is 0.66 μB per atom, changes by −0.17% when squeezed and by +0.17% when stretched, so d ln m/d ln V is 0.09."]}, "run_times": {"this_property": ["r²SCAN+U relaxation in a fixed cell, 7 runs (44 atoms, 120 k-points, spin-polarised): from 40 s (1 step) to 96 s (3 steps) on 16 vCPUs (AMD EPYC), summing to 7.8 min.", "r²SCAN+U single point with band energies, 3 runs (44 atoms, 120 k-points, bands at 41 k-points, spin-polarised): 43 to 54 s each on 16 vCPUs (AMD EPYC), summing to 2.4 min.", "Together these used 2.7 vCPU-hours."]}}